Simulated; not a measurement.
{"formula": "PrTbYb2S6", "space_group": "P2_1/m", "property": "band gap", "method": {"name": "HSE06, without phonons or spin–orbit coupling", "program": "our DFT code", "known_error": "We have no test on such magnets, and in our tests on 44 magnetic insulators of 3d metals HSE06 missed the measured gap by 0.7 eV on average."}, "notes": ["Whether the gap is direct is judged in the zone of the magnetic cell, which is twice as large as the crystal's primitive cell and folds its bands.", "Real 4f levels can lie within the gap, and absorb light below it.", "HSE06 with spin–orbit coupling isn't set up here for magnets.", "Spin–orbit coupling, which is left out, splits a partly filled f shell, and may change this gap markedly.", "The remaining notes are on the crystal's structure and ground state.", "Pr and Tb are calculated as trivalent, with their 4f electrons held in the core, so those moments and levels are left out. Their PAW files are pslibrary's, regenerated with an added f projector that was set by agreement with VASP.", "r²SCAN binds trivalent Yb too weakly, by about 0.6 eV for each Yb atom beyond its usual error, and divalent YbCl₂ by 0.4, in our tests against measurement. It also puts Yb's filled 4f levels too high, which narrows the gap of a compound of divalent Yb or closes it.", "r²SCAN+rVV10 can give a metal moments that are too large, or that the real one lacks, and can choose the wrong order."], "caution": "The crystal's structure or ground state is in some doubt; see the notes after the results.", "structure": {"cell": {"a": 10.901, "b": 3.971, "c": 11.274, "beta": 108.56}, "sites": [["Pr", "2e", 0.0537, 0.25, 0.1983], ["Tb", "2e", 0.681, 0.25, 0.0042], ["Yb", "2e", 0.161, 0.25, 0.584], ["Yb", "2e", 0.4451, 0.25, 0.3358], ["S", "2e", 0.1175, 0.25, 0.9613], ["S", "2e", 0.393, 0.25, 0.555], ["S", "2e", 0.4792, 0.25, 0.114], ["S", "2e", 0.7312, 0.25, 0.77], ["S", "2e", 0.8056, 0.25, 0.256], ["S", "2e", 0.9179, 0.25, 0.5941]], "relaxed_in": "r²SCAN+rVV10", "starting_structure": "a calculated one from the Materials Project"}, "values": {"band_gap_eV": 1.51, "gap_type": "indirect, but nearly direct", "least_direct_gap_eV": 1.54, "band_gap_with_spin_orbit_eV": null, "sizes_of_the_largest_moments_within_atomic_spheres_μB": {"Yb": 0.97}}, "ground_state": {"method": "r²SCAN+rVV10", "program": "our DFT code", "energy_above_hull_meV_per_atom": 27, "band_gap_eV": 0.0, "magnetic_order_without_the_4f_moments_of_Pr_and_Tb": "antiferromagnetic"}, "notes_on_the_results": {"notes": ["The structure was relaxed as a metal's, since r²SCAN+rVV10 leaves it no gap.", "The remaining notes are on the crystal's structure and ground state.", "The crystal's relaxation moved far from the starting structure.", "Two compounds that might be among its lowest competing phases, Pr₄Yb₁₁S₂₂ (structure by analogy, space group C2/m, with 37 atoms in its primitive cell) and Tb₄Yb₁₁S₂₂ (structure by analogy, space group C2/m, with 37 atoms in its primitive cell), went uncalculated, so the energy above the hull may be too low.", "With an open 4f shell on Yb, the crystal may really have a gap: in our tests r²SCAN left none in NaYbS₂, to which HSE06 gave 2.2 eV."]}, "run_times": {"this_property": ["Our DFT code, HSE06 single point with band energies, with its SCF unconverged, 2 runs (40 atoms, 6 k-points, spin-polarised): 3.0 min (bands at 10 k-points) and 3.8 min (bands at 7 k-points) on 32 vCPUs (AMD EPYC).", "Our DFT code, HSE06 single point with band energies, 2 runs (40 atoms, 6 k-points, spin-polarised): 61 min (bands at 10 k-points) and 65 min (bands at 7 k-points) on 32 vCPUs (AMD EPYC).", "Together these used 71 vCPU-hours."]}}